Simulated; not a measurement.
{"formula": "HfPd3Al2", "space_group": "P-3m1", "property": "relaxed structure and formation energy", "method": {"name": "r²SCAN", "program": "dft", "known_error": "On alloys and other crystals with few anions or none in our tests, it missed measured formation enthalpies by 0.05 eV per atom and volumes by 1.5% on average. Its competing phases and elements may have used any of our builds. Put on one zero, their energies agreed within 0.13 meV per atom in nine of ten, but about one magnetic run in fifty ended in another state."}, "notes": ["A learned potential took the relaxation's first steps, and DFT finished it. No distortion of lower symmetry was looked for, except any that an order of spins or orbitals brings, so the crystal may be unstable against one.", "The values with spin–orbit coupling rest on a further run, with no atom moved. All the others leave it out.", "The hull is built from a list of measured and predicted phases of these elements, in the same method. Most of those were relaxed by a learned potential and then loosely by DFT, which in a few left the potential's cell as it was.", "In our tests the cohesive energies of 22 transition metals missed by 0.4 eV per atom on average, and a compound carries its elements' errors in proportion.", "The states at the Fermi level are averaged over about 0.1 eV.", "A label such as Pd1 counts that element's sites, in the structure's order.", "The formation energy is relative to hcp Hf, fcc Pd (ferromagnetic in r²SCAN, unlike the real metal; the moments lower that metal by about 10 meV per Pd atom) and fcc Al.", "Our list of phases has no other structure of this formula, so none was compared."], "structure": {"cell": {"a": 4.45, "c": 10.939}, "sites": [["Hf", "2d", "1/3", "2/3", 0.1702], ["Pd", "2c", 0, 0, 0.2662], ["Pd", "2d", "1/3", "2/3", 0.423], ["Pd", "2d", "1/3", "2/3", 0.9168], ["Al", "1a", 0, 0, 0], ["Al", "1b", 0, 0, 0.5], ["Al", "2d", "1/3", "2/3", 0.6628]], "relaxed_in": "r²SCAN", "before_relaxation": {"source": "a calculated one from the Alexandria database", "space_group": "P-3m1", "cell": {"a": 4.454, "c": 11.15}, "sites": [["Hf", "2d", "1/3", "2/3", 0.1713], ["Pd", "2c", 0, 0, 0.2722], ["Pd", "2d", "1/3", "2/3", 0.4242], ["Pd", "2d", "1/3", "2/3", 0.9237], ["Al", "1a", 0, 0, 0], ["Al", "1b", 0, 0, 0.5], ["Al", "2d", "1/3", "2/3", 0.6659]]}}, "values": {"formation_energy_eV_per_atom": -0.83, "energy_above_hull_meV_per_atom": 35, "cohesive_energy_eV_per_atom": 5.14, "band_gap_eV": 0.0, "states_at_fermi_level_per_eV_per_atom": 0.39, "unenhanced_sommerfeld_coefficient_mJ_per_K2_per_mol_of_atoms": 0.92, "density_g_per_cm3": 9.77, "volume_Å3_per_atom": 15.63, "magnetic_order": "none", "formation_energy_with_spin_orbit_eV_per_atom": -0.83, "band_gap_with_spin_orbit_eV": 0.0, "states_at_fermi_level_with_spin_orbit_per_eV_per_atom": 0.4, "dimensions_of_bonding": 3, "is_polar": false, "nearest_neighbours_Å": {"Pd–Al": 2.56, "Hf–Pd": 2.74}, "neighbours": {"Hf": "8 Pd (3 at 2.74, 2 at 2.77 and 3 at 2.78 Å) and 6 Al (3 at 3.15 and 3 at 3.17 Å)", "Pd1": "5 Al (1 at 2.56, 3 at 2.68 and 1 at 2.91 Å), 3 Hf at 2.78 Å and 3 Pd at 3.09 Å", "Pd2": "7 Al (1 at 2.62, 3 at 2.70 and 3 at 2.74 Å), 1 Hf at 2.77 Å and 6 Pd (3 at 3.07 and 3 at 3.09 Å)", "Pd3": "4 Al (3 at 2.73 and 1 at 2.78 Å), 4 Hf (3 at 2.74 and 1 at 2.77 Å) and 3 Pd at 3.15 Å", "Al1": "8 Pd (6 at 2.73 and 2 at 2.91 Å) and 6 Hf at 3.17 Å", "Al2": "8 Pd (2 at 2.56 and 6 at 2.70 Å) and 6 Al at 3.13 Å", "Al3": "8 Pd at 2.62 to 2.78 Å, 3 Al at 3.13 Å and 3 Hf at 3.15 Å"}, "lowest_mixture_of_other_formulas": [{"formula": "Pd2HfAl", "space_group": "Fm-3m", "share_of_atoms": 0.667, "formation_energy_eV_per_atom": -0.834, "structure_is_from": "the Materials Project"}, {"formula": "PdAl", "space_group": "P2_13", "share_of_atoms": 0.333, "formation_energy_eV_per_atom": -0.926, "structure_is_from": "the Materials Project"}], "energy_above_that_mixture_meV_per_atom": 35}, "notes_on_the_results": {"notes": ["No lower state came from starting with parallel or opposed spins."]}, "run_times": {"relaxation_and_ground_state": ["The learned potential PET-MAD, first guess at the structure, which DFT may not use (12 atoms): 10 s on 4 vCPUs (AMD EPYC).", "r²SCAN single point, 8 runs (12 atoms): from 12 s (243 k-points, light settings) to 40 s (243 k-points, spin-polarised, light settings) on 4 vCPUs (Intel Xeon), summing to 3.0 min.", "r²SCAN single point, 4 runs (24 atoms, 128 k-points, spin-polarised, light settings): 14 to 38 s each on 16 vCPUs (Intel Xeon), summing to 1.7 min.", "r²SCAN relaxation (12 atoms, 243 k-points, 8 steps): 13 s on 16 vCPUs (Intel Xeon).", "r²SCAN single point with band energies (12 atoms, 243 k-points, bands at 139 k-points): 14 s on 16 vCPUs (Intel Xeon).", "r²SCAN single point with density of states (12 atoms, 144 k-points, 1,152-point k-mesh for the density of states): 14 s on 16 vCPUs (Intel Xeon).", "r²SCAN+SOC single point with density of states (12 atoms, 144 k-points, 1,152-point k-mesh for the density of states): 37 s on 16 vCPUs (Intel Xeon).", "Together these used 60 vCPU-minutes."]}}